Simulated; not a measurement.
{"formula": "PbSnGeBr6", "space_group": "P4_2nm", "property": "Mössbauer parameters", "of": {"nucleus": "119Sn"}, "method": {"name": "r²SCAN+rVV10", "program": "dft", "known_error": "In our tests its isomer shifts missed 27 measured ones by 0.12 mm/s on average, and its splittings were typically a quarter off, and too large for tin(II)."}, "notes": ["The parameters are for atoms at rest. Velocities are for the γ ray of 23.87 keV. The splitting has the sign of eQVzz, for the excited level's tabulated quadrupole moment Q of −132 mb (Stone, IAEA, INDC(NDS)-0833, 2021).", "The isomer shift is against CaSnO₃ or SnO₂, from the density at the nucleus by a straight line that is fitted to the measured shifts of 27 sites. How well it ranks similar crystals hasn't been tested.", "Spin–orbit coupling is left out, which can move the gradients at and beside Pb and Sn. In our tests it moved some heavy elements' by next to nothing, and Bi's in Bi₂Se₃ by over half.", "The remaining notes are on the crystal's structure and ground state.", "Without spin–orbit coupling, the gap in r²SCAN+rVV10 of a compound of Pb, Bi or Po can be far wider than the real one, as it is in PbTe and Bi₂Te₃.", "With spin–orbit coupling a gap in r²SCAN+rVV10 is usually too narrow, so it needn't be nearer the real one than the gap without."], "values": {"sites": {"Sn": {"isomer_shift_mm_per_s": 4.18, "quadrupole_splitting_mm_per_s": 0.16, "Vzz_1e21_V_per_m2": -1.84, "asymmetry": 0.34, "Vzz_axis": "along c"}}}, "structure": {"cell": {"a": 6.914, "c": 12.919}, "sites": [["Pb", "2a", 0, 0, 0], ["Sn", "2a", 0, 0, 0.3316], ["Ge", "2a", 0, 0, 0.6664], ["Br", "4c", 0.1935, 0.1935, 0.5064], ["Br", "4c", 0.1987, 0.1987, 0.8218], ["Br", "4c", 0.2149, 0.2149, 0.1686]], "relaxed_in": "r²SCAN+rVV10", "starting_structure": "a calculated one from the Alexandria database"}, "ground_state": {"method": "r²SCAN+rVV10", "program": "dft", "energy_above_hull_meV_per_atom": 61, "magnetic_order": "none"}, "notes_on_the_results": {"notes": ["By Löwdin's projections, Sn's valence shell holds 1.94 s and 1.44 p electrons, of which the p orbital along the axis of Vzz holds 0.49 electrons, and the two across it 0.47 each on average. These counts move charge from anions to cations, so they compare only between sites with like neighbours, and to about 0.03 electron. In our tests an imbalance of under 0.2 electron followed the gradient poorly. In a few test crystals an s electron was worth about +3.6 mm/s of shift, and a p electron −0.4."]}, "run_times": {"this_property": ["r²SCAN+rVV10 single point with electric field gradients (18 atoms, 64 k-points): 44 s on 4 vCPUs (Intel Xeon).", "r²SCAN+rVV10 single point (18 atoms, 64 k-points): 53 s on 4 vCPUs (Intel Xeon).", "Together these used 6.5 vCPU-minutes."]}}